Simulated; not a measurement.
{"formula": "CaVSi2O6", "space_group": "C2/c", "property": "effective masses", "method": {"name": "r²SCAN+U without spin–orbit coupling or phonons, as the bare bands' conductivity masses, averaged over each edge's carriers at 300 K", "program": "The DFT code and BoltzTraP2 26.3.1"}, "notes": ["A carrier's mass is the harmonic mean over directions.", "The distance to the next band is the least at one k-point, among the states within 0.1 eV of the edge.", "The moments are held in their order, which a real crystal may have lost at 300 K. Another order, even of nearly the same energy, can halve or double a heavy mass.", "Values are capped at 50 mₑ. A heavier mass is only rough, and the interpolation's noise can make it far too light.", "These masses can depend strongly on the U, and with the same U two codes differed by a quarter in one of our tests. Real carriers in such a crystal may hop as small polarons, which are left out.", "Coordinates of k are in the reciprocal axes of the conventional cell.", "The remaining notes are on the crystal's structure and ground state.", "In our tests on oxides, the gap in r²SCAN with a U missed measured ones by 0.5 eV on average, and was about as often too wide as too narrow.", "r²SCAN+U can choose the wrong magnetic order, or give one to a crystal that really has none."], "caution": "Some of these results are doubtful; see the notes after them.", "structure": {"cell": {"a": 9.926, "b": 9.01, "c": 5.236, "beta": 104.89}, "sites": [["Ca", "4e", 0, 0.2005, 0.25], ["V", "4e", 0, 0.5881, 0.25], ["Si", "8f", 0.2109, 0.0933, 0.7666], ["O", "8f", 0.1218, 0.4082, 0.1519], ["O", "8f", 0.1364, 0.2472, 0.6746], ["O", "8f", 0.1496, 0.02, 0.0068]], "relaxed_in": "r²SCAN+U (U = 1 eV on V)", "starting_structure": "a calculated one from the Materials Project"}, "values": {"electron_mass_mₑ": 0.47, "electron_masses_by_direction_mₑ": {"at 19° from [10−1]": 0.43, "along b": 0.48, "at 16° from [101]": 0.51}, "electron_density_of_states_mass_mₑ": 0.46, "effective_density_of_conduction_states_at_300_K_per_cm3": 7.9e+18, "conduction_bottom_at": "Γ", "distance_to_the_next_conduction_band_of_its_spin_eV": 1.27, "hole_mass_mₑ": 44, "hole_masses_by_direction_mₑ": {"at 12° from a": 32, "along b": 41, "at 12° from the normal to the ab plane": "over 50"}, "hole_density_of_states_mass_mₑ": 20, "effective_density_of_valence_states_at_300_K_per_cm3": 2.3e+21, "valence_top_at": "zone-boundary point k = (0, 0, 0.5)", "distance_to_the_next_valence_band_of_its_spin_eV": 0.0}, "ground_state": {"method": "r²SCAN+U", "program": "dft", "energy_above_hull_meV_per_atom": 0, "magnetic_order": "antiferromagnetic"}, "notes_on_the_results": {"notes": ["Holes, whose edge lies at the zone-boundary point k = (0, 0, 0.5): 31.8 mₑ at 12° from a, 41.1 along b and 83 at 12° from the normal to the ab plane, with a harmonic mean of 44.2. Their density-of-states mass, with all bands and valleys, is 20.3 mₑ. At the edge's own wavevector, the next band of its spin lies 0.22 eV lower. Among the states within 0.1 eV of the edge, that vertical distance falls to zero."], "on_the_method": {"known_error": "We have no test on magnets or on bands as narrow as its holes', whose masses depend strongly on the functional and the U, and whose real carriers often hop as small polarons."}}, "run_times": {"this_property": ["r²SCAN+U single point with band energies, 5 runs (20 atoms, 180 k-points, spin-polarised): from 29 s (bands at 92 k-points) to 76 s (bands at 320 k-points) on 16 vCPUs (AMD EPYC), summing to 3.9 min.", "BoltzTraP2, band interpolation and Boltzmann transport (20 atoms, 8 bands, 249 irreducible k-points): 6 s on 4 vCPUs (Intel Xeon).", "Together these used 63 vCPU-minutes."]}}